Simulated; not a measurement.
{"formula": "Mg3Hf2ZrN6", "space_group": "C2/m", "property": "lattice thermal conductivity", "of": {"temperature_K": 600}, "method": {"name": "the phonons' Boltzmann equation with three-phonon, four-phonon and isotope scattering, and wave-like tunnelling between branches, on forces from r²SCAN", "program": "The DFT code, phono3py 4.13 and FourPhonon 1.3, with our own scripts for the force constants", "known_error": "In our test of r²SCAN near 300 K on 7 crystals with such strongly damped phonons, it was typically a factor of 1.4 from the measured value, and mostly too low."}, "notes": ["Hf and Zr are ordered here on sites with like surroundings, over which a real sample may mix them at random. The conductivity is the ordered model's. Scattering by disorder is left out, so the disordered alloy's may be several times lower, above all where it mixes unlike masses.", "The conductivity is a mean over directions, for the perfect lattice as it is at 0 K, whether or not that survives to this temperature.", "The force constants were fitted to the forces in 118 randomly displaced supercells, with Born charges found by perturbation theory with r²SCAN.", "The strongest bonds set the cubic forces' share, which says little of a loosely held atom.", "The carriers' medians are weighted by the heat that each mode carries, and that of the free path needn't be the product of the other two. These medians follow whichever modes still carry the heat, so more scattering can raise them.", "Branches are counted from the lowest at each wavevector.", "The phonons' mesh has 810 wavevectors, and a listed mode's share of the heat is that of all its equivalent wavevectors together. The modes nearest Γ also stand for the longer waves that the mesh misses, so their shares, and those of the lowest frequencies, depend on the mesh.", "Tunnelling between branches is in the conductivity, and is left out of the shares of the heat and of the medians.", "Wavevectors q are in the reciprocal axes of the conventional cell.", "The values leave out spin–orbit coupling.", "The remaining notes are on the crystal's structure and ground state.", "The gap in r²SCAN is typically 20 to 30% too narrow, by our tests."], "caution": "Some of these results are doubtful; see the notes after them.", "values": {"conductivity_W_per_m_K": 5.7, "conductivity_by_axis_W_per_m_K": {"a": 6.7, "b": 6.3, "c": 4.6}, "principal_conductivities_W_per_m_K": [4.3, 6.3, 6.7], "isotopically_pure_conductivity_W_per_m_K": 5.8, "conductivity_in_100_nm_grains_W_per_m_K": 4.0, "conductivity_by_axis_within_one_100_nm_grain_W_per_m_K": {"a": 4.8, "b": 4.6, "c": 2.9}, "frequency_below_which_heat_is_carried_in_100_nm_grains_cm-1": {"50%": 106, "90%": 420}, "percent_of_heat_by_the_lowest_three_branches_in_100_nm_grains": 52, "lattice_thermal_diffusivity_mm2_per_s": 1.7, "isochoric_heat_capacity_MJ_per_m3_K": 3.4, "heat_carriers": {"median_free_path_nm": 30, "median_speed_km_per_s": 4.0, "median_lifetime_ps": 6.8, "percent_of_heat_capacity_that_carries_half_the_heat": 0.38}, "frequency_below_which_heat_is_carried_cm-1": {"50%": 74, "90%": 297}, "percent_of_heat_by_frequency_cm-1": {"0 to 50": 20, "50 to 100": 44, "100 to 150": 12, "150 to 200": 8, "200 to 250": 3, "250 to 300": 4, "300 to 350": 1, "350 to 400": 1, "400 to 450": 3, "over 450": 5}, "percent_of_heat_by_branch": {"1": 13, "2": 28, "3": 26, "4": 5, "5": 3, "6": 3, "7 to 36": 22}, "modes_that_carry_the_most_heat": [{"branch": 3, "at": "q = (0, 0, 1/9)", "equivalent_wavevectors": 2, "frequency_cm-1": 50, "speed_km_per_s": 6.7, "lifetime_ps": 45, "percent_of_heat": 5.4}, {"branch": 3, "at": "q = (1/9, 0, 0)", "equivalent_wavevectors": 2, "frequency_cm-1": 55, "speed_km_per_s": 7.6, "lifetime_ps": 34, "percent_of_heat": 5.2}, {"branch": 3, "at": "q = (0, 1/5, 0)", "equivalent_wavevectors": 2, "frequency_cm-1": 54, "speed_km_per_s": 7.6, "lifetime_ps": 25, "percent_of_heat": 3.9}, {"branch": 2, "at": "q = (0, 1/5, 1/9)", "equivalent_wavevectors": 4, "frequency_cm-1": 47, "speed_km_per_s": 4.5, "lifetime_ps": 40, "percent_of_heat": 3.7}, {"branch": 2, "at": "q = (0, 1/5, 0)", "equivalent_wavevectors": 2, "frequency_cm-1": 34, "speed_km_per_s": 4.7, "lifetime_ps": 47, "percent_of_heat": 2.8}, {"branch": 1, "at": "q = (1/9, 0, −1/9)", "equivalent_wavevectors": 2, "frequency_cm-1": 39, "speed_km_per_s": 4.6, "lifetime_ps": 47, "percent_of_heat": 2.8}, {"branch": 2, "at": "q = (1/9, 0, −1/9)", "equivalent_wavevectors": 2, "frequency_cm-1": 40, "speed_km_per_s": 4.5, "lifetime_ps": 48, "percent_of_heat": 2.6}, {"branch": 3, "at": "q = (1/9, 1/5, −1/9)", "equivalent_wavevectors": 4, "frequency_cm-1": 80, "speed_km_per_s": 7.1, "lifetime_ps": 11, "percent_of_heat": 2.5}], "heat_capacity_weighted_anharmonic_linewidth_percent_of_frequency": 4.7, "cubic_forces_at_classical_thermal_displacements_percent_of_harmonic": 16, "four_phonon_percent_of_heat_carrying_phonons_scattering": 12, "tunnelling_percent_of_conductivity": 11}, "structure": {"cell": {"a": 5.529, "b": 9.576, "c": 5.443, "beta": 109.79}, "sites": [["Mg", "2a", 0, 0, 0], ["Mg", "4g", 0, 0.333, 0], ["Hf", "4h", 0, 0.1667, 0.5], ["Zr", "2d", 0, 0.5, 0.5], ["N", "4i", 0.2437, 0, 0.7377], ["N", "8j", 0.2468, 0.3322, 0.7372]], "relaxed_in": "r²SCAN", "starting_structure": "a calculated one from the Alexandria database"}, "ground_state": {"method": "r²SCAN", "program": "dft", "energy_above_hull_meV_per_atom": 13, "magnetic_order": "none"}, "notes_on_the_results": {"notes": ["The direction of the lowest principal value lies 3° from the normal to a and b.", "The conductivity would be 13% higher without four-phonon scattering, and unchanged in the relaxation-time approximation.", "Our own correction for the longest sound waves, which phono3py's mesh samples poorly, gives 15% of the conductivity.", "The grains' walls are taken to scatter every phonon. The conductivity in grains includes 0.62 W/(m K) of tunnelling, which was calculated again with the walls' scattering added to the modes' widths. The values by axis within one grain include tunnelling.", "Tunnelling isn't calculated again for the mean values without four-phonon scattering and with one isotope of each element, but is held at 0.62 W/(m K).", "By the fitted force constants, the lowest optical mode at Γ is 102 cm⁻¹, moving the atoms mostly along c, with 97% of its kinetic energy on Hf; and the lowest mode of the waves that double the cell, at q = (0, 0, 1/2), is 68 cm⁻¹, moving the atoms mostly along b, with 78% of its kinetic energy on Hf and 18% on Zr. A mode can be low because its atoms are heavy, so these shares needn't show which atom is held most loosely.", "At 600 K its phonons are strongly damped. Heat then also shifts their frequencies, which is left out, and can change the value by a third or more.", "A separate calculation of its harmonic spectrum, by frozen waves, found no imaginary mode at its own wavevectors."]}, "run_times": {"this_property": ["Drawing of randomly displaced supercells: 2 s on 4 vCPUs (AMD EPYC).", "r²SCAN single point, 86 runs: from 6 s (60 atoms, 2×2×2 k-mesh) to 26 s (60 atoms, 30 k-points) on 16 vCPUs, summing to 19 min.", "r²SCAN single point, 36 runs: from 16 s (36 atoms, 12 k-points) to 28 s (48 atoms, 9 k-points) on 4 vCPUs, summing to 14 min.", "r²SCAN DFPT permittivity and Born charges with their ground state (12 atoms, 5×5×5 k-mesh, further k-points of its own for the field's response): 28 s on 16 vCPUs (AMD EPYC).", "phono3py and FourPhonon, phonon Boltzmann transport with three-phonon scattering and randomly sampled four-phonon processes, after a fit of force constants to given forces (12 atoms, 810 three-phonon q-points): 6.2 min on 16 vCPUs (AMD EPYC).", "Together these used 7.8 vCPU-hours."]}}